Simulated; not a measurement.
{"formula": "PbMnO3", "space_group": "P2/c", "property": "plasma frequency and Fermi velocity", "method": {"name": "r²SCAN+U+rVV10 (U = 1.7 eV on Mn)", "program": "The DFT code and BoltzTraP2 26.3.1", "known_error": "In our tests on 28 metals, its plasma frequencies missed the measured ones by 13% in the median and were mostly too high, most of all in the magnets Fe and FeSn, at 1.7 and 2.6 times the measured."}, "notes": ["BoltzTraP2 interpolated the bands from 4334 irreducible k-points. The sums over the Fermi surface are at 300 K, without spin–orbit coupling. The plasma frequency is Drude's, unscreened. All electrons are taken to have one mean free path λ, which isn't calculated. Correlations that make electrons heavier are left out.", "These figures depend on the U, and this method can leave a real Mott insulator metallic.", "These are the figures of the magnetic order that is given, and can change much with that order.", "The remaining notes are on the crystal's structure and ground state.", "r²SCAN+U+rVV10 can choose the wrong magnetic order, or give one to a crystal that really has none."], "caution": "Some of these results are doubtful; see the notes after them.", "structure": {"cell": {"a": 10.066, "b": 5.712, "c": 4.949, "beta": 96.42}, "sites": [["Pb", "4g", 0.3704, 0.2193, 0.4768], ["Mn", "2e", 0, 0.1259, 0.25], ["Mn", "2e", 0, 0.6238, 0.25], ["O", "4g", 0.0971, 0.3773, 0.1053], ["O", "4g", 0.0973, 0.1252, 0.6048], ["O", "4g", 0.4023, 0.1783, 0.9686]], "relaxed_in": "r²SCAN+U+rVV10 (U = 1.7 eV on Mn)", "starting_structure": "a calculated one from the Materials Project"}, "values": {"plasma_frequency_eV": 0.46, "rms_fermi_velocity_1e5_m_per_s": 1.32, "resistivity_times_mean_free_path_1e-16_ohm_m2": 331, "lowest_plasma_frequency_eV": 0.35, "highest_plasma_frequency_eV": 0.61, "resistivity_times_mean_free_path_along_best_axis_1e-16_ohm_m2": 206, "resistivity_times_mean_free_path_along_worst_axis_1e-16_ohm_m2": 497, "spin_polarisation_of_current_percent": 91}, "ground_state": {"method": "r²SCAN+U+rVV10", "program": "dft", "energy_above_hull_meV_per_atom": 132, "magnetic_order": "ferromagnetic", "kind_of_order_is_decided_in_this_method": false}, "notes_on_the_results": {"notes": ["The plasma frequency is 0.61 eV at 8° from a, 0.37 at 8° from the normal to the ab plane and 0.35 along b, with a root mean square of 0.46.", "The resistivity times λ is 206 × 10⁻¹⁶ Ω m² at 9° from a, 459 at 9° from the normal to the ab plane and 497 along b, with a harmonic mean of 331.", "The mean plasma frequency is 0.45 eV for the majority spin and 0.10 eV for the minority spin, which add in squares. In these sums the two spins have 0.06 and 0.01 states per eV and atom, with root-mean-square velocities of 1.35 and 0.93 × 10⁵ m/s. With one relaxation time, the current's spin polarisation is 91%, in favour of the majority spin.", "In this method it has few carriers, whose number rests on a slight overlap of the bands, so these figures are only rough.", "The remaining notes are on the crystal's structure and ground state.", "The crystal lies 132 meV per atom above another structure of this formula, one from Alexandria in space group R-3.", "The magnetic order is undecided, since the lowest states are too close to rank with confidence.", "The crystal comes out as a metal with its U, which suits insulators: a U favours moments, and an order of charges or orbitals that would open a gap can be missed."]}, "run_times": {"this_property": ["r²SCAN+U+rVV10 single point with band energies, 23 runs (20 atoms, 384 k-points, spin-polarised): from 56 s to 2.8 min (both of those: bands at 394 k-points) on 16 vCPUs, summing to 47 min.", "BoltzTraP2, band interpolation and Boltzmann transport, 4 runs (20 atoms): from 2 s (12 bands, 84 irreducible k-points) to 10 s (13 bands, 1,550 irreducible k-points) on 4 vCPUs (AMD EPYC), summing to 19 s.", "BoltzTraP2, band interpolation and Boltzmann transport (20 atoms, 13 bands, 4,334 irreducible k-points): 39 s on 32 vCPUs (AMD EPYC).", "Together these used 13 vCPU-hours."]}}